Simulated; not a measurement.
{"formula": "Hf6InN", "space_group": "R-3", "property": "surface energy and work function", "of": {"face": "(3 -2 -1 2)", "termination": "Hf6InN, with Hf6InN at 2.24 Å beneath it as cut"}, "method": {"name": "r²SCAN on a slab", "program": "dft", "known_error": "In our r²SCAN tests, work functions were 0.2 eV too low on average and up to 0.7 (37 faces of 16 crystals), and five elements' mean surface energies within 21% of measurement; compounds' are untested."}, "notes": ["The surface stress is rough: in our test on one face of a metal, it went from 0.8 to 1.9 N/m with the mesh and the thickness.", "The cut breaks 28.5 Hf–Hf (3.04 to 3.56 Å), 11.4 Hf–In (3.10 to 3.19 Å) and 2.8 Hf–N (2.23 Å) bonds per nm², for the two new faces together.", "The slab is bare and stoichiometric. A learned potential (PET-OMat) chose its cut and starting positions, from which r²SCAN relaxed it. A reconstruction may have been missed, and no other thickness was tried.", "The values leave out spin–orbit coupling."], "values": {"surface_energy_J_per_m2": 1.79, "work_function_eV": 3.75, "tensile_surface_stress_averaged_over_directions_N_per_m": 2.1, "outer_atoms_move_out_from_slab_middle_A": {"Hf": {"least": -0.33, "greatest": -0.05}, "N": 0.16, "In": 0.03}}, "structure": {"cell": {"a": 8.468, "c": 7.592}, "sites": [["Hf", "18f", 0.0723, 0.2483, 0.6601], ["In", "3a", 0, 0, 0], ["N", "3b", 0, 0, 0.5]], "relaxed_in": "r²SCAN", "starting_structure": "a calculated one from the Alexandria database", "slab": {"atoms": 40, "thickness_A": 11.2, "surface_cell": {"a": 7.04, "b": 10.1, "gamma": 99.0}}}, "ground_state": {"method": "r²SCAN", "program": "dft", "energy_above_hull_meV_per_atom": 67, "magnetic_order": "none"}, "run_times": {"this_property": ["The learned potential PET-OMat, first guess at the structure, which DFT may not use (8 atoms): 10 s on 4 vCPUs (AMD EPYC).", "The learned potential PET-OMat, screening and relaxations of candidate slabs, 4 runs (at most 112 atoms): from 27 s (1 face) to 4.1 min (14 faces) on 16 vCPUs, summing to 5.5 min.", "r²SCAN relaxation in a fixed cell, 4 runs (cell with vacuum): from 2.5 min (24 atoms, 42 k-points, 6 steps) to 4.6 min (48 atoms, 28 k-points, 7 steps) on 16 vCPUs (Intel Xeon), summing to 14 min.", "r²SCAN single point, 7 runs: from 28 s (8 atoms, 1,300 k-points) to 4.5 min (24 atoms, 100 k-points, cell with vacuum) on 16 vCPUs, summing to 15 min.", "r²SCAN single point (8 atoms, 1,392 k-points): 2.5 min on 4 vCPUs (Intel Xeon 6975P-C).", "Together these used 9.2 vCPU-hours.", "These runs were for 4 cuts of its faces together."]}}